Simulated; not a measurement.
{"formula": "Dy2CuGe6", "space_group": "Amm2", "property": "plasma frequency and Fermi velocity", "method": {"name": "r²SCAN", "program": "Our DFT code and BoltzTraP2 26.3.1", "known_error": "In our tests on 28 metals, its plasma frequencies missed the measured ones by 13% in the median and were mostly too high, most of all in the magnets Fe and FeSn, at 1.7 and 2.6 times the measured."}, "notes": ["BoltzTraP2 interpolated the bands from 3934 irreducible k-points. The sums over the Fermi surface are at 300 K, without spin–orbit coupling. The plasma frequency is Drude's, unscreened. All electrons are taken to have one mean free path λ, which isn't calculated. Correlations that make electrons heavier are left out.", "The remaining notes are on the crystal's structure and ground state.", "Dy is calculated as trivalent, with its 4f electrons held in the core, so their moment and levels are left out. Its PAW file is pslibrary's, regenerated with an added f projector that was set by agreement with VASP."], "values": {"plasma_frequency_eV": 3.93, "rms_fermi_velocity_1e5_m_per_s": 7.34, "resistivity_times_mean_free_path_1e-16_ohm_m2": 25.4, "lowest_plasma_frequency_eV": 2.92, "highest_plasma_frequency_eV": 4.45, "resistivity_times_mean_free_path_along_best_axis_1e-16_ohm_m2": 21.5, "resistivity_times_mean_free_path_along_worst_axis_1e-16_ohm_m2": 36.8}, "structure": {"cell": {"a": 4.073, "b": 4.004, "c": 21.279}, "sites": [["Dy", "2a", 0, 0, 0], ["Dy", "2a", 0, 0, 0.3341], ["Cu", "2b", 0.5, 0, 0.5555], ["Ge", "2a", 0, 0, 0.615], ["Ge", "2a", 0, 0, 0.7305], ["Ge", "2b", 0.5, 0, 0.1155], ["Ge", "2b", 0.5, 0, 0.2315], ["Ge", "2b", 0.5, 0, 0.4471], ["Ge", "2b", 0.5, 0, 0.8759]], "relaxed_in": "r²SCAN", "starting_structure": "a calculated one from the Materials Project"}, "ground_state": {"method": "r²SCAN", "program": "our DFT code", "energy_above_hull_meV_per_atom": 59, "magnetic_order_without_4f_moments": "none"}, "notes_on_the_results": {"notes": ["The plasma frequency is 4.45 eV along b, 4.24 along a and 2.92 along c, with a root mean square of 3.93. On their own k-mesh, these sums have 0.21 states per eV and atom at the Fermi level.", "The resistivity times λ is 21.5 × 10⁻¹⁶ Ω m² along b, 22.6 along a and 36.8 along c, with a harmonic mean of 25.4."]}, "run_times": {"this_property": ["Our DFT code, r²SCAN single point with band energies (9 atoms, 240 k-points, bands at 96 k-points): 38 s on 4 vCPUs (AMD EPYC).", "Our DFT code, r²SCAN single point with band energies, 9 runs (9 atoms, 240 k-points): from 20 s (bands at 320 k-points) to 96 s (bands at 1,967 k-points) on 16 vCPUs (AMD EPYC), summing to 7.0 min.", "BoltzTraP2, band interpolation and Boltzmann transport, 4 runs (9 atoms): from 5 s (4 bands, 96 irreducible k-points) to 14 s (5 bands, 1,440 irreducible k-points) on 4 vCPUs (AMD EPYC), summing to 32 s.", "BoltzTraP2, band interpolation and Boltzmann transport (9 atoms, 5 bands, 3,934 irreducible k-points): 44 s on 32 vCPUs (AMD EPYC).", "Together these used 2.3 vCPU-hours."]}}